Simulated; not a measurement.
{"formula": "Sn2SbSe6", "space_group": "C2/m", "property": "optical response and colour of a metal", "method": {"name": "r²SCAN+rVV10", "program": "dft", "known_error": "In our tests on 21 metals, its reflectance near 633 nm missed the measured one by 4 percentage points in the median, but by 19 to 28 in copper, TiN and AuAl₂, and in an earlier test by 38 in VN."}, "notes": ["The spectrum is that of independent particles, without local fields or spin–orbit coupling. The free electrons' damping isn't calculated, but taken as 0.1 eV. The transitions between bands are smeared by 0.1 eV, and their lifetimes, which would smooth peaks and dips, are left out.", "A reflectance is a flat surface's at normal incidence, and the colour is that of its mirror reflection in daylight. They and ε are means over polarisations. The film is free-standing and has that mean ε, and the sunlight is AM1.5G. The sphere is far smaller than the wavelength, and a value for a range is a mean over photon energy.", "Local fields would change ε most for light polarised perpendicular to its layers.", "The lowest plasmon is taken as the first energy at which ε₁ rises through zero with an ε₂ under 2, or under 5 if that zero is sharp. The strongest peak of energy loss can lie far higher."], "structure": {"cell": {"a": 16.845, "b": 3.814, "c": 7.611, "beta": 102.84}, "sites": [["Sn", "4i", 0.3325, 0, 0.6647], ["Sb", "2a", 0, 0, 0], ["Se", "4i", 0.1689, 0, 0.0827], ["Se", "4i", 0.1675, 0, 0.5884], ["Se", "4i", 0.499, 0, 0.7365]], "relaxed_in": "r²SCAN+rVV10", "starting_structure": "a calculated one from the Alexandria database"}, "values": {"unscreened_plasma_energy_of_free_electrons_eV": 2.09, "least_unscreened_plasma_energy_over_polarisations_eV": 1.06, "polarisation_of_plasmon_and_onset": "in the direction in which the crystal conducts best", "lowest_plasmon_eV": 0.76, "interband_onset_eV": 0.92, "width_of_clear_window_above_plasmon_eV": 0.16, "reflectance_percent": {"450 nm": 34, "550 nm": 30, "633 nm": 27, "650 nm": 27}, "permittivity_at_633_nm": {"ε1": 9.5, "ε2": 2.9}, "interband_ε2": {"0.5 eV": 0.0, "0.75 eV": 0.34, "1 eV": 11, "1.25 eV": 5.7, "1.5 eV": 3.4, "2 eV": 2.8, "3 eV": 5.3, "5 eV": 12}, "colour_CIELAB": {"L*": 62, "a*": -1, "b*": -5, "C*": 5}, "sunlight_absorbed_by_an_opaque_piece_percent": 69, "daylight_through_a_10_nm_film_percent": 59, "width_of_hyperbolic_range_eV": 0.4, "absorption_of_a_small_sphere_in_water_um2_per_um3": {"400 to 700 nm": 4.5, "700 to 1350 nm": 4.6}, "mean_interband_ε2_from_800_to_2500_nm": 4.6}, "ground_state": {"method": "r²SCAN+rVV10", "program": "dft", "energy_above_hull_meV_per_atom": 21, "magnetic_order": "none"}, "notes_on_the_results": {"notes": ["The free electrons' plasma energy is 2.09 eV (2.7 along b, 2.1 perpendicular to the ab plane and 1.1 along a). The plasmon is given for light polarised in the direction in which the crystal conducts best. With the transitions between bands, the lowest plasmon lies at 0.76 eV, where that polarisation's ε₁ rises through zero and ε₂, with the free electrons' part, is 1.8.", "Up to 8 eV, the mean ε₂ of the transitions between bands has local peaks of 12 at 1.1 eV and 17 at 4.0 eV. For light polarised in the direction in which the crystal conducts best, the ε₂ of the transitions between bands first reaches 1 at 0.92 eV. It stays under 1 from the plasmon up to 0.92 eV, which is a clear window of 0.16 eV.", "Between 0.5 and 5 eV, a small sphere of it in water absorbs with its most prominent peak at 0.68 eV, where its cross-section for each volume is 11 μm² per μm³ and ε is −3.4 + 2.4i for the polarisation that absorbs most. By 5 eV that cross-section has risen further, to 39. The sphere's plasmon needs ε₁ near −3.5 and a small ε₂.", "From 0.3 eV, the lowest energy that is looked at, to 0.70 eV the crystal is hyperbolic: ε₁ is negative for one polarisation and positive for another, and in both larger in size than ε₂. The loss matters least at 0.45 eV, where ε is −24 + 7.9i along b and 11 + 1.2i nearly perpendicular to the bc plane. Its upper end is set by the negative ε₁, and just beyond it ε is −2.0 + 2.1i along b."]}, "run_times": {"this_property": ["r²SCAN+rVV10 single point with independent-particle optics (9 atoms, 288 k-points, 144-point k-mesh for the optics, 136 bands, k·p interpolation between the k-points): 44 s on 16 vCPUs (AMD EPYC)."]}}